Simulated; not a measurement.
{"formula": "CrH16C8O2Br2", "space_group": "P-1", "property": "electric field gradients and quadrupole couplings", "method": {"name": "r²SCAN+rVV10", "program": "dft", "known_error": "In our tests on 74 crystals, none a known magnet or with a U, 83 quadrupole couplings lay typically 10% from the measured ones, but small ones can be far off, and in four salts with nearly degenerate d orbitals Fe's Mössbauer splittings were mostly 1.6 to 3 times too large."}, "notes": ["The gradients are for atoms at rest. Vzz is the tensor's principal value of largest size. A coupling is the size of eQVzz/h, for the isotope's tabulated quadrupole moment Q (Stone, IAEA, INDC(NDS)-0833, 2021). A site's number counts its element's sites in the structure's order.", "The gradients are those of the magnetic state, whose order, uneven filling of the orbitals or slight distortion can give a site a gradient or an asymmetry that the structure's symmetry forbids. Where it makes a site's atoms differ, the largest is given. An NQR line leaves out the hyperfine field of that order, which would split it.", "Our tests had no ²H. Where water or a CH₃, NH₃ or NH₄ group turns, a measured coupling is an average, and can be far smaller.", "The remaining notes are on the crystal's structure and ground state.", "Without a U, the gap in r²SCAN+rVV10 of a compound with moments on an open d shell can be several times too narrow.", "r²SCAN+rVV10 can choose the wrong magnetic order, or give one to a crystal that really has none."], "caution": "Some of these results are doubtful; see the notes after them.", "structure": {"cell": {"a": 4.004, "b": 7.376, "c": 9.159, "alpha": 87.61, "beta": 78.24, "gamma": 87.37}, "sites": [["Cr", "1a", 0, 0, 0], ["H", "2i", 0.0728, 0.2422, 0.4534], ["H", "2i", 0.098, 0.0303, 0.6478], ["H", "2i", 0.1175, 0.4613, 0.6374], ["H", "2i", 0.1834, 0.5835, 0.9098], ["H", "2i", 0.2093, 0.3828, 0.1517], ["H", "2i", 0.3634, 0.7527, 0.4605], ["H", "2i", 0.5047, 0.5488, 0.6615], ["H", "2i", 0.5059, 0.9307, 0.6578], ["C", "2i", 0.0634, 0.642, 0.8213], ["C", "2i", 0.1862, 0.7498, 0.5682], ["C", "2i", 0.2339, 0.582, 0.6666], ["C", "2i", 0.2366, 0.9033, 0.6657], ["O", "2i", 0.1007, 0.8386, 0.8169], ["Br", "2i", 0.3901, 0.7917, 0.1277]], "relaxed_in": "r²SCAN+rVV10", "starting_structure": "a measured one from the Crystallography Open Database"}, "values": {"sites": {"Cr": {"Vzz_1e21_V_per_m2": -4.77, "asymmetry": 0.64, "isotope": "53Cr", "quadrupole_coupling_size_MHz": 17.3, "highest_NQR_line_MHz": 9.22}, "H1": {"Vzz_1e21_V_per_m2": 2.76, "asymmetry": 0.02, "isotope": "2H", "quadrupole_coupling_size_MHz": 0.191, "highest_NQR_line_MHz": 0.144}, "H2": {"Vzz_1e21_V_per_m2": 2.69, "asymmetry": 0.06, "isotope": "2H", "quadrupole_coupling_size_MHz": 0.186, "highest_NQR_line_MHz": 0.142}, "H3": {"Vzz_1e21_V_per_m2": 2.79, "asymmetry": 0.01, "isotope": "2H", "quadrupole_coupling_size_MHz": 0.193, "highest_NQR_line_MHz": 0.145}, "H4": {"Vzz_1e21_V_per_m2": 2.69, "asymmetry": 0.05, "isotope": "2H", "quadrupole_coupling_size_MHz": 0.186, "highest_NQR_line_MHz": 0.142}, "H5": {"Vzz_1e21_V_per_m2": 2.69, "asymmetry": 0.06, "isotope": "2H", "quadrupole_coupling_size_MHz": 0.186, "highest_NQR_line_MHz": 0.142}, "H6": {"Vzz_1e21_V_per_m2": 2.73, "asymmetry": 0.01, "isotope": "2H", "quadrupole_coupling_size_MHz": 0.189, "highest_NQR_line_MHz": 0.142}, "H7": {"Vzz_1e21_V_per_m2": 2.76, "asymmetry": 0.01, "isotope": "2H", "quadrupole_coupling_size_MHz": 0.191, "highest_NQR_line_MHz": 0.144}, "H8": {"Vzz_1e21_V_per_m2": 2.68, "asymmetry": 0.07, "isotope": "2H", "quadrupole_coupling_size_MHz": 0.185, "highest_NQR_line_MHz": 0.142}, "C1": {"Vzz_1e21_V_per_m2": 5.21, "asymmetry": 0.16}, "C2": {"Vzz_1e21_V_per_m2": 0.64, "asymmetry": 0.94}, "C3": {"Vzz_1e21_V_per_m2": 0.74, "asymmetry": 0.76}, "C4": {"Vzz_1e21_V_per_m2": 4.81, "asymmetry": 0.12}, "O": {"Vzz_1e21_V_per_m2": -20.0, "asymmetry": 0.69, "isotope": "17O", "quadrupole_coupling_size_MHz": 12.4, "highest_NQR_line_MHz": 3.45}, "Br": {"Vzz_1e21_V_per_m2": 13.0, "asymmetry": 0.77, "Vzz_axis": "towards a neighbouring Cr", "isotope": "79Br", "quadrupole_coupling_size_MHz": 96.7, "highest_NQR_line_MHz": 53.0}}}, "ground_state": {"method": "r²SCAN+rVV10", "program": "dft", "energy_above_hull_meV_per_atom": 140, "magnetic_order": "antiferromagnetic"}, "notes_on_the_results": {"notes": ["By Löwdin's projections, Br's p orbital along the axis of Vzz holds 1.79 electrons, and the two across it 1.91 each on average. These counts move charge from anions to cations, so they compare only between sites with like neighbours, and to about 0.03 electron. In our tests an imbalance of under 0.2 electron followed the gradient poorly.", "Where the asymmetry is near 1, Vzz's sign and axis say little."]}, "run_times": {"this_property": ["r²SCAN+rVV10 single point with electric field gradients (58 atoms, 80 k-points, spin-polarised): 47 s on 16 vCPUs (AMD EPYC).", "r²SCAN+rVV10 single point (58 atoms, 80 k-points, spin-polarised): 54 s on 16 vCPUs (AMD EPYC).", "Together these used 27 vCPU-minutes."]}}